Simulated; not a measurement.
{"formula": "Cu2ICl3", "space_group": "Pm", "property": "magnetic ground state among collinear orders", "method": {"name": "r²SCAN+rVV10", "program": "dft", "known_error": "On insulators without a U in our tests, it told rightly whether a magnet has a net moment or is an antiferromagnet in 124 of 135, missed measured ordered moments by 0.4 μB on average, and gave an order to 9 of 22 that really have none. Its competing phases and elements may have used any of our builds. Put on one zero, their energies agreed within 0.13 meV per atom in nine of ten, but about one magnetic run in fifty ended in another state."}, "notes": ["The moments are spins alone, and a site's is that within a sphere whose radius is about 0.4 of its atom's shortest bond.", "A label such as Cu1 counts that element's sites, in the structure's order.", "The values with spin–orbit coupling rest on a further run, with no atom moved and the spins started along c. All the others leave it out.", "r²SCAN binds monovalent Cu in halides too weakly against divalent Cu and the metal, by 0.3 to 0.5 eV for each Cu atom in our tests against measurement. So it makes the real CuCl, CuBr and CuI unstable, and halides with less Cu too stable.", "The ground state's band edges weren't searched for again with spin–orbit coupling, so its gap with that may be too wide. The ground state's two gaps alone don't show whether spin–orbit coupling has inverted the bands.", "Without a U, the gap in r²SCAN+rVV10 of a compound with moments on an open d shell can be several times too narrow."], "caution": "Some of these results are doubtful; see the notes after them.", "structure": {"cell": {"a": 7.172, "b": 3.382, "c": 6.931, "beta": 120.6}, "sites": [["Cu", "1a", 0, 0, 0], ["Cu", "1b", 0.4753, 0.5, 0.4808], ["I", "1a", 0.7393, 0, 0.4653], ["Cl", "1a", 0.2698, 0, 0.4977], ["Cl", "1b", 0.2174, 0.5, -0.0001], ["Cl", "1b", 0.7821, 0.5, -0.0037]], "relaxed_in": "r²SCAN+rVV10", "starting_structure": "a calculated one from the Open Quantum Materials Database"}, "values": {"magnetic_order": "antiferromagnetic", "kind_of_order_is_decided_in_this_method": true, "net_moment_μB_per_formula_unit": 0.0, "site_moments_μB": {"Cu1": [0.56, -0.56], "Cu2": [0.37, -0.37], "I": [0.15, -0.15, 0.0], "Cl1": [0.09, -0.09, 0.0], "Cl2": [0.16, -0.16, 0.0], "Cl3": [0.17, -0.17, 0.0]}, "with_spin_orbit": {"sizes_of_spin_moments_μB": {"Cu": {"from": 0.36, "to": 0.56}, "I": {"from": 0.0, "to": 0.15}, "Cl": {"from": 0.0, "to": 0.16}}}, "without_it_on_the_same_k_points": {"sizes_of_spin_moments_μB": {"Cu": {"from": 0.37, "to": 0.56}, "I": {"from": 0.0, "to": 0.15}, "Cl": {"from": 0.0, "to": 0.17}}}, "list_of_orders": [{"order": "the ground state's order (spins opposed in half of the Cu1–Cu1 pairs at 3.37 Å, 1/4 of the Cu1–Cu2 pairs at 3.73 Å and 1/4 at 6.32 Å)", "energy_meV_per_magnetic_atom": -12.7}, {"order": "spins opposed in half of the Cu1–Cu1 pairs at 3.37 Å, 1/4 of the Cu1–Cu2 pairs at 3.73 Å and 3/4 at 6.32 Å", "energy_meV_per_magnetic_atom": -12.1}, {"order": "spins opposed in none of the Cu1–Cu1 pairs at 3.37 Å, all of the Cu1–Cu2 pairs at 3.73 Å and all at 6.32 Å", "energy_meV_per_magnetic_atom": -3.9}, {"order": "parallel spins", "energy_meV_per_magnetic_atom": 0}, {"order": "spins opposed in all of the Cu1–Cu1 pairs at 3.37 Å (0.6 μB on only half of the Cu)", "energy_meV_per_magnetic_atom": 14.6}]}, "ground_state": {"method": "r²SCAN+rVV10", "program": "dft", "energy_above_hull_meV_per_atom": 26}, "notes_on_the_results": {"notes": ["By their coarse meshes of k-points, the list's energies can be several meV off.", "Spins are opposed in half of the Cu1–Cu1 pairs at 3.38 Å and in half of the Cu2–Cu2 pairs at 3.38 Å. The spins form (110) layers 3.0 Å apart, two up and two down.", "This is the lowest state found from 15 collinear starts. The list's distances and energies, per Cu, are from rougher runs with fewer k-points, on the structure relaxed from parallel spins. With the two compared states relaxed and with the full k-points, this state lies 15.3 meV per Cu below parallel spins. The list leaves out further states, from −3.7 up.", "By our own fit to the orders' energies, the couplings compete. So a non-collinear order, which this search leaves out, is likely to be lower.", "In its magnetic order, a distortion strains the crystal by up to 0.3% and shifts atoms by up to 0.03 Å, which is averaged out in the structure that is given. Before that averaging, half of Cu1 has 5 Cl (4 at 2.29 to 2.31 and 1 at 2.95 Å) and half has 5 Cl (1 at 2.29, 3 at 2.30 and 1 at 3.00 Å)."]}}